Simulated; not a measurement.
{"series": "Zr(N(CH3)2)4*, on the clean faces of conductors", "what_changes": "the face", "about": "These values are gathered from the members' own records, and the series may have further members that aren't given here. A pair of members is compared in the methods that have both. The methods disagree on it if two put it in opposite orders, each by more than any stated margin, and it's otherwise too close to tell if one is within that margin. Signs are counted likewise. A percentage is null where the mean size is within the margin. Agreement between methods doesn't show that they're right.", "quantities": [{"quantity": "the energy of Zr(N(CH3)2)4(g) → Zr(N(CH3)2)4*, in eV", "methods_and_checks": ["Plane-wave PAW DFT. rev-vdW-DF2 made the structures and vibrations, from starts that learned potentials proposed, and r²SCAN+rVV10, optB88-vdW and RPBE are single points on those structures. optB88-vdW is close kin to rev-vdW-DF2, so their agreement shows little, and RPBE has no dispersion, so it binds large fragments too weakly. A star marks what is adsorbed. Each fragment is alone in its cell on a clean face, where a film that grows is crowded and rough. Energies are electronic, with no zero-point energy unless they say so. Against 9 binding energies of H, O and small molecules on Ru, Rh and Ir, derived from measurements, the mean absolute error was 0.33 eV (29% of the mean size) in rev-vdW-DF2, 0.49 (43%) in r²SCAN+rVV10, 0.33 (29%) in optB88-vdW and 0.29 (25%) in RPBE. In rev-vdW-DF2, all of them were too strong. RPBE's error is mostly that of NH₃ and two alkanes, which it binds too weakly or not at all. In rev-vdW-DF2, 7 differences between them of over 0.2 eV (0.61 on average) were 25% off, and 100% had the right sign. So rev-vdW-DF2 missed our pass mark (0.2 eV and 25%, with differences under 50% off and 85% right in sign). Trends between faces are barely tested. No measured case had a halogen, a precursor or a large ligand, or was on Mo or a compound. In all 26 whole reactions that were checked against tabulated enthalpies (of metal halides, carbonyls and RuO₄), all four methods put the way from the gaseous precursor to the film too far uphill, by a mean 1.6 to 1.9 eV a molecule (47% to 57% of the mean size). Their spread doesn't show this error, and how it's shared among the steps is unknown."], "members": [{"member": "D0₂₃-ZrAl₃(110)", "rev-vdW-DF2": -2.56, "r²SCAN+rVV10": -2.82, "optB88-vdW": -2.67, "RPBE": -0.17}, {"member": "ZrSi₂(021)", "rev-vdW-DF2": -2.28, "r²SCAN+rVV10": -2.57, "optB88-vdW": -2.35, "RPBE": 0.3}], "agreement": {"margin": 0.05, "all methods but RPBE": {"on_each_member's_sign": {"agree": 2, "disagree": 0}, "on_each_pair's_order": {"agree": 1, "disagree": 0}}, "all methods": {"on_each_member's_sign": {"agree": 1, "disagree": 1}, "on_each_pair's_order": {"agree": 1, "disagree": 0}}, "r²SCAN+rVV10 against rev-vdW-DF2": {"on_each_member's_sign": {"agree": 2, "disagree": 0}, "on_each_pair's_order": {"agree": 1, "disagree": 0}, "mean_difference": -0.275, "mean_absolute_difference_as_percent_of_the_mean_size": 11.4, "mean_absolute_difference_in_changes_between_members_as_percent_of_their_mean_size": 10.7}, "optB88-vdW against rev-vdW-DF2": {"on_each_member's_sign": {"agree": 2, "disagree": 0}, "on_each_pair's_order": {"agree": 1, "disagree": 0}, "mean_difference": -0.09, "mean_absolute_difference_as_percent_of_the_mean_size": 3.7, "mean_absolute_difference_in_changes_between_members_as_percent_of_their_mean_size": 14.3}, "RPBE against rev-vdW-DF2": {"on_each_member's_sign": {"agree": 1, "disagree": 1}, "on_each_pair's_order": {"agree": 1, "disagree": 0}, "mean_difference": 2.48, "mean_absolute_difference_as_percent_of_the_mean_size": 102.7, "mean_absolute_difference_in_changes_between_members_as_percent_of_their_mean_size": 67.9}}}]}